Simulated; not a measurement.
{"formula": "Bi3(TeO6)(BO3)", "space_group": "P6_3", "property": "surface energy and band edges", "of": {"face": "(0 0 0 1)", "terminations": ["3 O, with 3 Bi at 0.94 Å beneath it as cut", "3 O, with O3B at 0.21 Å beneath it as cut"]}, "method": {"name": "r²SCAN on a slab", "program": "dft"}, "notes": ["The cut breaks 13.4 Bi–O (2.48 to 2.50 Å) bonds per nm², for the two new faces together.", "The slab's two sides differ, so its energy and stress are their means, and any pair of numbers is in the order of the terminations.", "The slab is bare and stoichiometric. A learned potential (PET-OMat) chose its cut.", "The values leave out spin–orbit coupling.", "The remaining notes are on the crystal's structure and ground state.", "With spin–orbit coupling a gap in r²SCAN is usually too narrow, so it needn't be nearer the real one than the gap without."], "caution": "Some of these results are doubtful; see the notes after them.", "values": {"mean_surface_energy_J_per_m2": null, "ionisation_energy_eV": null, "electron_affinity_eV": null}, "structure": {"cell": {"a": 8.798, "c": 5.87}, "sites": [["Bi", "6c", 0.0491, 0.3466, 0], ["B", "2a", 0, 0, 0.1851], ["Te", "2b", "1/3", "2/3", 0.5275], ["O", "6c", 0.079, 0.1799, 0.6798], ["O", "6c", 0.1249, 0.5842, 0.7161], ["O", "6c", 0.2141, 0.7538, 0.3395]], "relaxed_in": "r²SCAN", "starting_structure": "a measured one from the Crystallography Open Database", "slab": {"atoms": 84, "thickness_A": 17.6, "surface_cell": {"a": 8.8, "b": 8.8, "gamma": 120.0}}}, "ground_state": {"method": "r²SCAN", "program": "dft", "energy_above_hull_meV_per_atom": 0, "magnetic_order": "none"}, "notes_on_the_results": {"notes": ["As cut, the slab has an electric field inside, from a polar cut or from charge that passes between its sides, and it wasn't relaxed. Another termination of this face needn't have one. Such a field tilts a slab's levels, and makes its energy depend on its thickness. So its figures are unreliable, and none is given as a value.", "The remaining notes are on the crystal's structure and ground state.", "Without spin–orbit coupling, a wide gap in r²SCAN of an oxide of Bi is typically within about 10% of the measured edge of absorption."], "on_the_method": {"known_error": "None applies, since it gives no value."}}, "run_times": {"this_property": ["The learned potential PET-OMat, first guess at the structure, which DFT may not use (28 atoms): 12 s on 4 vCPUs (AMD EPYC).", "The learned potential PET-OMat, screening and relaxations of candidate slabs, 6 runs: from 3.0 min (at most 128 atoms, 1 face) to 9.8 min (at most 128 atoms, 11 faces) on 16 vCPUs, summing to 28 min.", "r²SCAN single point, 21 runs: from 8 s (56 atoms, 6 k-points, cell with vacuum) to 21 min (140 atoms, 42 k-points, cell with vacuum) on 16 vCPUs, summing to 58 min.", "r²SCAN single point, 4 runs (28 atoms): from 13 s (45 k-points) to 27 s (48 k-points) on 4 vCPUs (AMD EPYC), summing to 79 s.", "r²SCAN relaxation in a fixed cell, 6 runs (6 k-points, cell with vacuum): from 22 s (56 atoms, 9 steps) to 1.9 min (140 atoms, 9 steps) on 16 vCPUs, summing to 5.4 min.", "r²SCAN single point with band energies, 3 runs (cell with vacuum): from 1.8 min (84 atoms, 12 k-points, bands at 22 k-points) to 7.2 min (140 atoms, 8 k-points, bands at 18 k-points) on 16 vCPUs, summing to 11 min.", "r²SCAN single point with band energies (28 atoms, 36 k-points, bands at 1 k-point): 24 s on 4 vCPUs (Intel Xeon).", "HSE06 single point with band energies (28 atoms, 36 k-points, bands at 4 k-points): 70 s on 16 vCPUs (AMD EPYC).", "HSE06 single point, 3 runs (cell with vacuum): from 80 s (56 atoms, 6 k-points) to 3.0 min (84 atoms, 3 k-points) on 16 vCPUs, summing to 6.2 min.", "Together these used 29 vCPU-hours.", "These runs were for 7 cuts of its faces together."]}}